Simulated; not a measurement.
{"material": "amorphous In₅₂Sn₃₄Al₁₄ oxide", "family": "amorphous oxide semiconductors", "design": {"base": "In", "second": "Sn", "second_percent": 34, "third": "Al", "third_percent": 14, "fourth": null, "fourth_percent": 0}, "nominal_atomic_percent": {"Al": 5.24, "In": 19.48, "O": 62.55, "Sn": 12.73}, "method": "One cell of this glass, which learned potentials quenched from the melt and DFT then relaxed. One cell's values scatter about the glass's. Springs kept the hot anions from pairing. So fast a quench leaves more disorder than a real glass has, and the composition may really crystallise or unmix. VASP then calculated the cells in r²SCAN+rVV10 at one k-point, without spin. A cell counts as relaxed if no force is over 0.15 eV/Å. A learned potential proposes how the ions follow a strain or a field, and directions in which it slides are pinned. That can leave one cell's modulus a fifth too high. The moduli are Voigt's averages, an upper bound. Neighbours are counted within 1.32 times the cation's usual distance to its three nearest anions, and their means are over the cations. The mean bond length averages each kind of bond's median. The formation energy is from the elements' crystals and molecules, whose runs had their own cutoff and k-meshes, with no correction. The electrons' responses are plain r²SCAN's. ε∞ is from our DFT code, by perturbation theory on a 3×3×3 mesh, with the cells as VASP had relaxed them. The ions' part of κ is VASP's, with Born charges from a finite field at one k-point. The spectrum is VASP's, of independent electrons on a 3×3×3 mesh, with the empty bands raised by HSE06's shift. Tauc's line is fitted where α is 30,000 to 200,000 per cm, and no gap is given where it ends well below the cells' lowest transitions. The index is at 633 nm, from our DFT code's ε∞, with that spectrum's dispersion.", "check_against_measurements": {"summary": "Against measurements on dense films and bulk glasses of oxides and oxynitrides, this method's mean error, and its root-mean-square error in a change, were: density 1% low and 5% (45 cases); Young's modulus 18% low and 21% (29 cases); index 1% high and 3% (34 cases); dielectric constant κ 3% low and 37% (76 cases); Tauc gap 13% low and 23% (31 cases, and 1 with no value). Over amorphous materials of all sorts, they were 1% high and 2% for 50 bond lengths, and 1% high and 13% for 53 coordination numbers. No formation energy or thermal conductivity was compared. Those cases had ε∞ from VASP's finite field at one k-point, so the index and κ with our DFT code's ε∞ haven't been compared with measurements.", "properties": {"density": {"bar": "met", "least_change_taken_as_resolved": "12%"}, "Young's modulus": {"bar": "missed, with an error in a change of 21% (23% among films), against a bar of 11% and 64% for predicting no change", "least_change_taken_as_resolved": "26%"}, "refractive index": {"bar": "missed, with an error in a change of 4.1% among films, against a bar of 3.5% and 19% for predicting no change", "least_change_taken_as_resolved": "7%"}, "dielectric constant κ": {"bar": "missed, with an error in a change of 37% (45% among films), against a bar of 15% and 90% for predicting no change", "least_change_taken_as_resolved": "57%"}, "mean bond length": {"bar": "missed, with an error in a change of 2.7% among films, against a bar of 2% and 22% for predicting no change", "least_change_taken_as_resolved": "4%"}, "mean coordination number": {"bar": "missed, with an error in a change of 13% (15% among films), against a bar of 10% and 69% for predicting no change", "least_change_taken_as_resolved": "17%"}}}, "atoms_in_the_cell": {"Al": 5, "In": 19, "O": 60, "Sn": 12}, "density_g_per_cm3": 6.344, "youngs_modulus_gpa": 101.794, "mean_coordination": 5.528, "mean_bond_length_angstrom": 2.092, "formation_energy_ev_per_atom": -1.951, "static_dielectric_constant": 14.103, "refractive_index": 2.101, "bulk_modulus_gpa": 113.843, "shear_modulus_gpa": 37.674, "electronic_dielectric_constant": 4.192, "hse06_gap_between_levels_at_gamma_ev": 2.359, "failures": [], "structure_from_the_learned_potential": {"cubic_cell_side_angstrom": 10.728, "positions_angstrom": {"Al": [[3.886, 6.483, 4.138], [4.005, 10.191, 8.805], [5.687, 6.384, 10.459], [4.545, 1.993, 7.065], [6.728, 6.455, 5.459]], "In": [[6.674, 10.229, 3.558], [6.454, 3.622, 1.693], [4.057, 1.587, 1.053], [6.569, 9.672, 6.658], [1.418, 2.59, 5.56], [4.941, 3.665, 4.415], [0.606, 1.746, 2.733], [10.507, 5.814, 2.668], [6.735, 1.41, 9.108], [7.192, 6.962, 2.726], [8.275, 1.04, 0.872], [9.186, 1.169, 6.201], [8.475, 3.787, 4.661], [1.742, 6.007, 6.042], [1.168, 7.259, 9.258], [2.093, 2.911, 8.949], [9.0, 9.509, 9.022], [6.713, 4.571, 7.801], [2.714, 4.602, 1.411]], "O": [[9.784, 5.094, 0.691], [2.804, 7.539, 5.089], [0.507, 1.879, 9.838], [5.299, 8.863, 8.823], [6.861, 3.012, 3.593], [6.21, 8.726, 2.085], [5.65, 2.874, 8.128], [0.166, 9.141, 5.893], [2.03, 8.928, 10.517], [7.723, 0.085, 5.267], [9.928, 7.742, 9.868], [4.705, 1.827, 5.343], [2.647, 6.307, 7.957], [7.036, 7.545, 10.214], [6.264, 4.714, 5.809], [8.926, 7.464, 1.677], [8.553, 5.309, 3.286], [4.48, 10.593, 10.522], [0.145, 6.926, 4.573], [3.397, 4.986, 4.973], [7.779, 7.808, 4.666], [10.092, 2.32, 4.511], [2.949, 2.765, 7.113], [2.547, 0.575, 8.794], [8.463, 5.87, 6.198], [5.722, 7.462, 6.514], [5.297, 5.786, 8.883], [0.019, 6.692, 7.388], [5.087, 0.426, 7.732], [2.344, 10.317, 5.354], [2.977, 9.226, 2.908], [0.344, 4.29, 8.994], [10.046, 10.337, 0.314], [8.375, 5.172, 8.932], [7.372, 10.33, 10.266], [1.981, 6.261, 0.216], [0.457, 1.229, 6.843], [4.418, 3.579, 2.3], [8.378, 2.474, 9.957], [4.511, 7.545, 0.317], [0.25, 10.25, 3.268], [5.641, 6.343, 3.966], [9.718, 2.368, 1.563], [2.004, 0.939, 1.241], [8.27, 8.513, 7.333], [3.252, 6.347, 2.528], [0.748, 7.824, 2.244], [1.012, 4.11, 2.476], [3.27, 3.25, 10.602], [8.098, 0.395, 7.881], [2.382, 1.848, 3.89], [3.009, 9.007, 7.808], [5.01, 0.664, 2.694], [0.515, 4.362, 6.08], [8.62, 3.273, 6.77], [6.701, 5.498, 0.895], [0.341, 9.756, 8.693], [8.366, 10.422, 2.404], [5.209, 9.754, 4.971], [6.215, 1.944, 0.52]], "Sn": [[1.454, 10.229, 7.137], [9.917, 9.198, 1.95], [1.208, 0.05, 10.339], [9.458, 7.672, 5.941], [10.052, 3.33, 10.524], [2.703, 7.86, 1.344], [3.799, 0.28, 4.204], [8.649, 6.437, 10.547], [5.852, 9.151, 0.166], [9.823, 4.826, 7.463], [1.403, 8.785, 4.192], [4.324, 7.351, 7.87]]}}, "structure_relaxed_by_dft": {"cubic_cell_side_angstrom": 10.716, "positions_angstrom": {"Al": [[3.88, 6.467, 4.134], [4.002, 10.184, 8.792], [5.678, 6.38, 10.443], [4.545, 2.0, 7.055], [6.725, 6.434, 5.445]], "In": [[6.675, 10.201, 3.568], [6.477, 3.616, 1.692], [4.056, 1.592, 1.055], [6.553, 9.657, 6.664], [1.425, 2.597, 5.543], [4.934, 3.65, 4.397], [0.609, 1.749, 2.729], [10.5, 5.795, 2.672], [6.727, 1.415, 9.098], [7.177, 6.945, 2.712], [8.261, 1.037, 0.884], [9.183, 1.163, 6.202], [8.463, 3.767, 4.654], [1.73, 6.002, 6.031], [1.164, 7.245, 9.241], [2.084, 2.931, 8.923], [8.983, 9.496, 9.017], [6.707, 4.571, 7.786], [2.716, 4.599, 1.402]], "O": [[9.761, 5.086, 0.704], [2.801, 7.531, 5.081], [0.511, 1.888, 9.829], [5.298, 8.859, 8.796], [6.859, 2.982, 3.586], [6.2, 8.713, 2.087], [5.641, 2.883, 8.121], [0.162, 9.143, 5.891], [2.019, 8.918, 10.506], [7.731, 0.066, 5.267], [9.919, 7.73, 9.853], [4.71, 1.817, 5.337], [2.642, 6.288, 7.946], [7.024, 7.547, 10.203], [6.265, 4.69, 5.788], [8.909, 7.462, 1.672], [8.537, 5.295, 3.283], [4.465, 10.578, 10.51], [0.137, 6.924, 4.566], [3.384, 4.971, 4.971], [7.768, 7.8, 4.65], [10.086, 2.31, 4.505], [2.949, 2.77, 7.093], [2.546, 0.578, 8.775], [8.451, 5.866, 6.187], [5.717, 7.433, 6.502], [5.29, 5.784, 8.866], [0.017, 6.691, 7.376], [5.085, 0.436, 7.727], [2.351, 10.305, 5.359], [2.971, 9.228, 2.904], [0.342, 4.303, 8.988], [10.035, 10.329, 0.321], [8.363, 5.185, 8.922], [7.365, 10.321, 10.264], [1.973, 6.249, 0.21], [0.467, 1.243, 6.842], [4.429, 3.591, 2.283], [8.364, 2.49, 9.95], [4.499, 7.541, 0.312], [0.248, 10.241, 3.271], [5.633, 6.322, 3.957], [9.705, 2.364, 1.567], [2.004, 0.933, 1.244], [8.253, 8.498, 7.331], [3.242, 6.342, 2.527], [0.745, 7.812, 2.239], [1.019, 4.095, 2.479], [3.255, 3.241, 10.584], [8.094, 0.398, 7.881], [2.395, 1.842, 3.879], [2.996, 8.989, 7.807], [5.02, 0.654, 2.685], [0.511, 4.355, 6.083], [8.609, 3.265, 6.776], [6.697, 5.494, 0.886], [0.328, 9.757, 8.682], [8.359, 10.396, 2.407], [5.199, 9.736, 4.981], [6.205, 1.943, 0.514]], "Sn": [[1.452, 10.228, 7.135], [9.908, 9.186, 1.949], [1.207, 0.053, 10.327], [9.443, 7.673, 5.937], [10.041, 3.331, 10.521], [2.692, 7.856, 1.343], [3.802, 0.274, 4.194], [8.637, 6.434, 10.538], [5.843, 9.15, 0.173], [9.806, 4.825, 7.458], [1.404, 8.787, 4.192], [4.313, 7.342, 7.851]]}}, "run_times": ["r²SCAN response to a field in our DFT code, 4 runs (96 to 101 atoms): 26 to 32 s each on one H100."]}